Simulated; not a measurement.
{"formula": "Y3ScRu4", "space_group": "P4/mmm", "property": "plasma frequency and Fermi velocity", "method": {"name": "r²SCAN", "program": "The DFT code and BoltzTraP2 26.3.1", "known_error": "In our tests on 28 metals, its plasma frequencies missed the measured ones by 13% in the median and were mostly too high, most of all in the magnets Fe and FeSn, at 1.7 and 2.6 times the measured."}, "notes": ["BoltzTraP2 interpolated the bands from 900 irreducible k-points. The sums over the Fermi surface are at 300 K, without spin–orbit coupling. The plasma frequency is Drude's, unscreened. All electrons are taken to have one mean free path λ, which isn't calculated. Correlations that make electrons heavier are left out."], "structure": {"cell": {"a": 3.34, "c": 13.397}, "sites": [["Y", "1a", 0, 0, 0], ["Y", "2g", 0, 0, 0.256], ["Sc", "1b", 0, 0, 0.5], ["Ru", "2h", 0.5, 0.5, 0.1281], ["Ru", "2h", 0.5, 0.5, 0.3854]], "relaxed_in": "r²SCAN", "starting_structure": "a calculated one from the Alexandria database"}, "values": {"plasma_frequency_eV": 6.25, "rms_fermi_velocity_1e5_m_per_s": 6.58, "resistivity_times_mean_free_path_1e-16_ohm_m2": 8.9, "lowest_plasma_frequency_eV": 5.54, "highest_plasma_frequency_eV": 6.58, "resistivity_times_mean_free_path_along_best_axis_1e-16_ohm_m2": 8.06, "resistivity_times_mean_free_path_along_worst_axis_1e-16_ohm_m2": 11.2}, "ground_state": {"method": "r²SCAN", "program": "dft", "energy_above_hull_meV_per_atom": 48, "magnetic_order": "none"}, "notes_on_the_results": {"notes": ["The plasma frequency is 6.58 eV in the ab plane and 5.54 along c, with a root mean square of 6.25. On their own k-mesh, these sums have 0.65 states per eV and atom at the Fermi level.", "The resistivity times λ is 8.06 × 10⁻¹⁶ Ω m² in the ab plane and 11.2 along c, with a harmonic mean of 8.90."]}, "run_times": {"this_property": ["r²SCAN single point with band energies, 2 runs (8 atoms, 288 k-points): 14 s (bands at 63 k-points) and 18 s (bands at 144 k-points) on 4 vCPUs (AMD EPYC).", "r²SCAN single point with band energies, 5 runs (8 atoms, 288 k-points): from 11 s (bands at 320 k-points) to 17 s (bands at 900 k-points) on 16 vCPUs (AMD EPYC), summing to 70 s.", "BoltzTraP2, band interpolation and Boltzmann transport, 4 runs (8 atoms, 9 bands): from 15 s (63 irreducible k-points) to 27 s (900 irreducible k-points) on 4 vCPUs (AMD EPYC), summing to 74 s.", "Together these used 26 vCPU-minutes."]}}